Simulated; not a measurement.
{"series": "Reduction of V(V) with 1 × L, at a net charge of 0, to V(IV), with no proton", "what_changes": "the ligand L", "about": "These values are gathered from the members' own records, and the series may have further members that aren't given here. A pair of members is compared in the methods that have both. The methods disagree on it if two put it in opposite orders, each by more than any stated margin, and it's otherwise too close to tell if one is within that margin. Signs are counted likewise. A percentage is null where the mean size is within the margin. Agreement between methods doesn't show that they're right.", "quantities": [{"quantity": "standard potential against the hydrogen electrode, in V, with 12 outer waters", "methods_and_checks": ["Single points in def2-TZVPD and SMD water, with any CCSD(T) in a local approximation (DLPNO) and near its basis limit, on B3LYP-D4's structures and vibrations of the lowest forms that a learned potential proposed, at 25 °C. Any CCSD(T) has ωB97M-V's outer waters. All methods share their arrangements, which scatter by about 6 kJ/mol a solute, so small differences between members may be chance. Against 76 potentials that were measured, or follow from measured constants, ωB97M-V's values with 12 outer waters were 0.20 V off on average (34% of their mean size), with a mean error of +0.12. The other methods' average misses were: PBE0-D3(BJ) 0.19, r²SCAN-D4 0.31, CCSD(T) 0.08 (on 12). Between like-charged cases that differ only in the ion or the ligand, the 104 changes were off by 35% of their measured mean size, and 96% of the 83 of 0.2 V or more had the right sign. Within one oxidation state, the 46 changes were off by 14% of their measured mean size, and 100% of the 35 of 0.2 V or more had the right sign. The check of ωB97M-V, whose marks were 0.3 V, 50% and 85%, was passed."], "members": [{"member": "chloride", "note": "[VO₂Cl(H₂O)₃] + e⁻ ⇌ [VOCl(OH)₂(H₂O)]⁻ + H₂O.", "ωB97M-V": 0.94, "PBE0-D3(BJ)": 0.94, "r²SCAN-D4": 0.41}, {"member": "fluoride", "note": "[VOF(OH)₂] + H₂O + e⁻ ⇌ [VOF(OH)₂(H₂O)]⁻. Its record lists a doubt.", "ωB97M-V": 0.79, "PBE0-D3(BJ)": 0.58, "r²SCAN-D4": 0.11}], "agreement": {"margin": 0.05, "all methods": {"on_each_member's_sign": {"agree": 2, "disagree": 0}, "on_each_pair's_order": {"agree": 1, "disagree": 0}}, "PBE0-D3(BJ) against ωB97M-V": {"on_each_member's_sign": {"agree": 2, "disagree": 0}, "on_each_pair's_order": {"agree": 1, "disagree": 0}, "mean_difference": -0.105, "mean_absolute_difference_as_percent_of_the_mean_size": 12.1, "mean_absolute_difference_in_changes_between_members_as_percent_of_their_mean_size": 140.0}, "r²SCAN-D4 against ωB97M-V": {"on_each_member's_sign": {"agree": 2, "disagree": 0}, "on_each_pair's_order": {"agree": 1, "disagree": 0}, "mean_difference": -0.605, "mean_absolute_difference_as_percent_of_the_mean_size": 69.9, "mean_absolute_difference_in_changes_between_members_as_percent_of_their_mean_size": 100.0}}}, {"quantity": "standard potential against the hydrogen electrode, in V, with no outer waters", "methods_and_checks": ["Single points in def2-TZVPD and SMD water, with any CCSD(T) in a local approximation (DLPNO) and near its basis limit, on B3LYP-D4's structures and vibrations of the lowest forms that a learned potential proposed, at 25 °C. Each species' form was chosen by ωB97M-V, allowing for outer waters, and so needn't be its lowest without them, or in another method. Against 76 potentials that were measured, or follow from measured constants, ωB97M-V's values with no outer waters were 0.47 V off on average (83% of their mean size), with a mean error of +0.43. The other methods' average misses were: PBE0-D3(BJ) 0.36, r²SCAN-D4 0.27, LC-ωPBE-D3(BJ) 0.44, CCSD(T) 0.29 (on 12). Between like-charged cases that differ only in the ion or the ligand, the 104 changes were off by 29% of their measured mean size, and 99% of the 83 of 0.2 V or more had the right sign. Within one oxidation state, the 46 changes were off by 18% of their measured mean size, and 100% of the 35 of 0.2 V or more had the right sign. The check of ωB97M-V, whose marks were 0.3 V, 50% and 85%, was missed."], "members": [{"member": "chloride", "note": "[VO₂Cl(H₂O)₃] + e⁻ ⇌ [VOCl(OH)₂(H₂O)]⁻ + H₂O.", "ωB97M-V": 1.02, "PBE0-D3(BJ)": 0.79, "r²SCAN-D4": 0.27, "LC-ωPBE-D3(BJ)": 0.87}, {"member": "fluoride", "note": "[VOF(OH)₂] + H₂O + e⁻ ⇌ [VOF(OH)₂(H₂O)]⁻. Its record lists a doubt.", "ωB97M-V": 0.56, "PBE0-D3(BJ)": 0.21, "r²SCAN-D4": -0.21, "LC-ωPBE-D3(BJ)": 0.33}], "agreement": {"margin": 0.05, "all methods": {"on_each_member's_sign": {"agree": 1, "disagree": 1}, "on_each_pair's_order": {"agree": 1, "disagree": 0}}, "PBE0-D3(BJ) against ωB97M-V": {"on_each_member's_sign": {"agree": 2, "disagree": 0}, "on_each_pair's_order": {"agree": 1, "disagree": 0}, "mean_difference": -0.29, "mean_absolute_difference_as_percent_of_the_mean_size": 36.7, "mean_absolute_difference_in_changes_between_members_as_percent_of_their_mean_size": 26.1}, "r²SCAN-D4 against ωB97M-V": {"on_each_member's_sign": {"agree": 1, "disagree": 1}, "on_each_pair's_order": {"agree": 1, "disagree": 0}, "mean_difference": -0.76, "mean_absolute_difference_as_percent_of_the_mean_size": 96.2, "mean_absolute_difference_in_changes_between_members_as_percent_of_their_mean_size": 4.3}, "LC-ωPBE-D3(BJ) against ωB97M-V": {"on_each_member's_sign": {"agree": 2, "disagree": 0}, "on_each_pair's_order": {"agree": 1, "disagree": 0}, "mean_difference": -0.19, "mean_absolute_difference_as_percent_of_the_mean_size": 24.1, "mean_absolute_difference_in_changes_between_members_as_percent_of_their_mean_size": 17.4}}}]}